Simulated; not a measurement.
{"formula": "RbKPuF6", "space_group": "P-31c", "property": "refractive index and optical absorption", "method": {"name": "r²SCAN by independent particles, moved to HSE06's gap, without excitons, local fields, phonons or spin–orbit coupling", "program": "dft", "known_error": "We have no test on magnets, and in our tests on 54 other crystals with direct gaps over 1.2 eV, it missed the refractive index measured below the gap by 3% on average."}, "notes": ["Spin–orbit coupling, which is left out, splits a partly filled f shell, and may change the gap and this spectrum markedly.", "The onsets share the error of HSE06's gap. We have no test on such magnets, and in our tests on four magnetic dioxides of actinides HSE06 missed the measured gap by 0.3 eV on average.", "The remaining notes are on the crystal's structure and ground state.", "A partly filled 5f shell has several states in r²SCAN, and a calculation can end in one that is up to 0.1 eV per atom above the lowest, with another gap and another ranking of the magnetic orders.", "r²SCAN puts the filled 5f levels of plutonium too high and the empty ones too low, so the real gap may be much wider than r²SCAN's, as it was by 1.5 to 2 eV in our tests of three dioxides.", "With spin–orbit coupling a gap in r²SCAN is usually too narrow, so it needn't be nearer the real one than the gap without.", "r²SCAN can choose the wrong magnetic order, or give one to a crystal that really has none."], "caution": "Some of these results are doubtful; see the notes after them.", "structure": {"cell": {"a": 6.643, "c": 10.243}, "sites": [["Rb", "2b", 0, 0, 0], ["K", "2c", "1/3", "2/3", 0.25], ["Pu", "2d", "2/3", "1/3", 0.25], ["F", "12i", 0.0543, 0.393, 0.6386]], "relaxed_in": "r²SCAN", "starting_structure": "a calculated one from the Alexandria database"}, "values": {"refractive_index_at_long_wavelengths": 1.41, "electronic_permittivity": 1.97, "refractive_index_at_589_nm": 1.41, "refractive_index_at_589_nm_by_polarisation": {"across c": 1.42, "along c": 1.39}, "birefringence_at_long_wavelengths": 0.034, "birefringence_at_589_nm": 0.036, "abbe_number": 79, "onset_of_direct_absorption_at_1_per_μm_eV": 6.96, "onset_above_band_gap_eV": 2.96, "onset_of_direct_absorption_at_10_per_μm_eV": 7.51, "direct_absorption_at_589_nm_per_μm": 0, "efficiency_of_an_ideal_solar_cell_0.5_μm_thick_by_direct_absorption_percent": 0.0}, "ground_state": {"method": "r²SCAN", "program": "dft", "energy_above_hull_meV_per_atom": 80, "magnetic_order": "ferromagnetic", "kind_of_order_is_decided_in_this_method": false}, "notes_on_the_results": {"notes": ["Every transition is moved up by 2.50 eV, which makes the least direct gap 4.00 eV, as in HSE06. That is also its band gap.", "The transition across r²SCAN's least direct gap, at Γ, is forbidden or nearly so: its Kane energy 2|p|²/m is under 0.01 eV. No transition at that point up to 3.0 eV higher has a mean Kane energy of 1 eV.", "Direct absorption that is under 1 per μm, but can still matter in a thick piece, begins at the least direct gap of 4.00 eV.", "Some polarisation reaches 1 per μm at 6.94 eV, but from 7.20 to 7.35 eV none does, and only at 7.41 eV do they all. By axis, it is first reached at 6.99 eV across c and 6.95 eV along c. In between, the strongest absorption falls back to 0.55 per μm, at 7.32 eV.", "Up to 11 eV, the mean ε₂, smoothed by 0.1 eV, has peaks of 1.2 at 8.7 eV, 2.0 at 9.4 eV, 0.96 at 10.0 eV and 0.93 at 10.4 eV.", "The shift exceeds the gap that it corrects, so the strength of the absorption near the edge is uncertain. Where that absorption is strong, the index is uncertain too, even at long wavelengths. In a magnet one shift for all transitions is crude, and those within an ion's own shell, which colour many such crystals, are missing. Its magnetic order, with its orbitals, has less symmetry than the given structure, and so adds to any difference between polarisations. Domains, or warmth, would average that part out. With Pu, spin–orbit coupling could lower the edge by anything from almost nothing to about 1.2 eV, and no value from this spectrum is corrected for that. If p, d or f levels of Pu form a band edge, spin–orbit coupling mixes them, which can brighten a weak or forbidden transition, though not one that parity forbids, and can shrink the spread between polarisations. r²SCAN misplaces the f levels of Pu, so the transitions from or to them are unreliable.", "A weaker band lies below the main absorption, and the onset at 1 per μm may be either's.", "The remaining notes are on the crystal's structure and ground state.", "The ground state's moments on plutonium are the spins alone, without the orbital moments that spin–orbit coupling brings. The real moments on plutonium, and their order, may be quite different, or they may vanish.", "The magnetic order is undecided, since the lowest states are too close to rank with confidence.", "A distortion to a lower symmetry strains the crystal by up to 1.2% and shifts atoms by up to 0.04 Å, which is averaged out in the structure that is given."]}, "run_times": {"this_property": ["HSE06 single point with band energies, 2 runs (18 atoms, 18 k-points, bands at 4 k-points, spin-polarised): 3.5 to 8.3 min each on 16 vCPUs.", "PBEsol+U single point, 2 runs (18 atoms, 12 k-points, spin-polarised): 34 to 37 s each on 4 vCPUs (Intel Xeon).", "PBEsol+U search for the lowest filling of the orbitals (18 atoms, 12 k-points, spin-polarised, light settings): 2.4 min on 4 vCPUs (Intel Xeon).", "r²SCAN single point with independent-particle optics, 2 runs (18 atoms, 108 k-points, spin-polarised): 39 s (1 k-point for the optics, 54 empty bands) and 4.8 min (98 empty bands, k·p interpolation between the k-points) on 16 vCPUs (AMD EPYC).", "Together these used 4.8 vCPU-hours."]}}